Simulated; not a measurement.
{"formula": "Mg14GaSb", "space_group": "Amm2", "property": "orbital make-up of the electronic states", "method": {"name": "r²SCAN, with Löwdin's projections of the states", "program": "our DFT code", "known_error": "In our tests on 61 crystals, our DFT code and VASP agreed within 0.05 eV on a centre and 1 point on a share nine times in ten, but another choice of orbitals often changes a share by 10 to 60% of itself, and typically moves a centre by 0.1 eV, or by 0.3 for an early metal's d and 0.7 for a metal's p."}, "notes": ["Our DFT code projects the states on free atoms' orbitals, made orthogonal by Löwdin's method, and our own script averages over energy, so counts and shares are approximate.", "A shell's centre is the mean energy of the middle 80% of its filled states, over all its element's atoms, and its marks are the means around their 10% and 90% points. Its count includes its share of the bonds, so a formally empty shell has one too.", "Energies are from the Fermi level, and states are counted down to −17 eV. A shell may have gaps between its marks, so its centre is a mean and needn't be a level. Weight in a distant band can pull a mark far out, and the centre too.", "Densities of states are of both spins, and are converged to about 5%, except beside narrow peaks and in dips. Those at the Fermi level are averaged over about 0.1 eV, so beside a steep edge they take in its tail.", "These states are calculated without spin–orbit coupling, which would split Sb 5p."], "caution": "Some of these results are doubtful; see the notes after them.", "values": {"filled_shells": {"Ga 4s": {"electrons_per_atom": 1.8, "centre_eV": -5.82, "lower_mark_eV": -8.2, "upper_mark_eV": -1.7}, "Ga 4p": {"electrons_per_atom": 3.1, "centre_eV": -2.91, "lower_mark_eV": -6.4, "upper_mark_eV": -0.8}, "Sb 5s": {"electrons_per_atom": 1.9, "centre_eV": -9.74, "lower_mark_eV": -10.7, "upper_mark_eV": -4.1}, "Sb 5p": {"electrons_per_atom": 4.4, "centre_eV": -3.5, "lower_mark_eV": -6.1, "upper_mark_eV": -1.1}}, "states_at_the_fermi_level_per_eV_per_atom": 0.33, "mean_states_per_eV_per_atom_in_ranges_from_the_fermi_level": {"−1.5 to 0 eV": 0.35, "−0.3 to 0 eV": 0.34, "0 to 0.3 eV": 0.39, "0 to 1.5 eV": 0.43}, "shares_at_the_fermi_level_percent": {"Ga 4p": 8, "Sb 5p": 4, "Ga 4s": 1, "Sb 5s": 1, "the rest": 86}, "states_at_the_fermi_level_per_eV_per_atom_of_its_element": {"Ga 4s": 0.057, "Ga 4p": 0.42, "Sb 5s": 0.05, "Sb 5p": 0.21}}, "structure": {"cell": {"a": 10.247, "b": 6.369, "c": 10.901}, "sites": [["Mg", "2a", 0, 0, -0.0005], ["Mg", "2a", 0, 0, 0.5], ["Mg", "4c", 0.2476, 0, 0.1695], ["Mg", "4c", 0.2523, 0, 0.6679], ["Mg", "4d", 0, 0.2497, 0.7515], ["Mg", "4e", 0.5, 0.2499, 0.7494], ["Mg", "8f", 0.2553, 0.246, 0.4188], ["Ga", "2b", 0.5, 0, 0.5047], ["Sb", "2b", 0.5, 0, 0.0035]], "relaxed_in": "r²SCAN", "starting_structure": "a calculated one from the Alexandria database"}, "ground_state": {"method": "r²SCAN", "program": "our DFT code", "energy_above_hull_meV_per_atom": 81, "magnetic_order": "none"}, "notes_on_the_results": {"notes": ["Within 1.5 eV of the Fermi level the density of states, per eV and atom and averaged over about 0.1 eV, is highest (0.48) at +0.45 eV. Within 1.5 eV of the Fermi level it is lowest (0.32) at −0.85 eV.", "The rest of the states lies in shells that aren't named, such as most elements' outer s, or in no orbital, as between the atoms. At the Fermi level it is so large that the named shells are a poor description. Most metals' empty p shells aren't projected on, so their neighbours' counts and shares take in part of that weight.", "The remaining notes are on the crystal's structure and ground state.", "Another structure of this formula, one from the Materials Project in space group P-6m2, lies 14 meV per atom below the crystal."]}, "run_times": {"this_property": ["Our DFT code, r²SCAN single point with density of states (16 atoms, 196 k-points, 1,008-point k-mesh for the density of states): 84 s on 16 vCPUs (AMD EPYC)."]}}